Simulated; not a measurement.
{"material": "amorphous SiO₂/largely crystalline HfO₂ with an oxide layer of 75% Zr and 25% Ta", "family": "dipole layers between amorphous silica and largely crystalline hafnia", "design": {"dopant": "Zr", "codopant": "Ta", "share": 25}, "added_cations_1e14_per_cm2": {"Ta": 1.81, "Zr": 5.44}, "method": "Learned potentials made this structure. NEP89 quenched the two films, and PET-MAD relaxed them, and then, with every mass set to 25 u, melted the middle of the stack at 5000 K, held it at 3200 K for 4.5 ps, cooled it to 1400 K in 9 ps and then to 100 K, and relaxed it. r²SCAN at 500 eV (PAW, Γ point, dipole correction) then relaxed it for up to 12 steps, towards 0.12 eV/Å. Atoms tagged 0 stayed where the potentials put them, and those tagged 2 moved as one body. The undoped stacks' and crystalline oxides' values were calculated beforehand in the DFT code, with the same PAW files. A threshold shift is the vacuum step of a blank, which is the same stack with a layer of HfO₂, less this stack's.", "check_against_measurements": "This method missed its check: for six elements, differences between mean shifts were 0.32 V off, where 0.25 was allowed and predicting no change gives 0.44. That supports a large change's direction, and not its size. The other quantities are unchecked. No measured shift was compared for Zr.", "limits": "There is no silicon channel, gate metal or fixed charge, and the layer was put at the interface by hand. The potentials have no explicit long-range electrostatics. PET-MAD's energies favour large dipoles more than r²SCAN's do, so it probably exaggerates differences between layers. The slab's free faces can set its gap. The melt's height is fixed by an assumed volume for each oxide, which the added thickness mostly repeats.", "note": "This is one small glass. Its step scatters from glass to glass by 0.6 to 1.2 V, depending on the layer, so only the mean of many is a prediction. A state's shares are as the DFT code divides it among the atoms, and another division would give other shares.", "zero_of_the_shifts": "The blank only adds HfO₂ to HfO₂, which should shift nothing, yet its vacuum step lies 0.26 ± 0.05 V from that of the stack with no layer, for an unknown cause. So the zero of these shifts is unsure by about that much, and those from the blank were mostly more negative than the measured ones. This layer's mean shift is negative from the blank and positive from the stack with no layer, so the calculation doesn't show which way it moves a threshold.", "threshold_shift_of_all_cells_V": {"mean": -0.126, "standard_error": 0.059, "cells": 127, "mean_from_the_stack_with_no_layer": 0.139}, "r2SCAN": {"vacuum_step_hafnia_less_silica_eV": -2.544, "slab_gap_eV": 3.367, "highest_filled_state_shares": {"O": 0.94, "Si": 0.06, "Hf": 0.0, "Zr": 0.0, "Ta": 0.0}, "lowest_empty_state_shares": {"O": 0.41, "Si": 0.0, "Hf": 0.58, "Zr": 0.0, "Ta": 0.0}, "threshold_shift_V": 0.686, "largest_force_left_eV_per_angstrom": 0.572, "dopants": {"Ta": {"effective_coordination_number": 5.22, "oxygen_bond_angstrom": 1.942, "share_of_its_oxygens_on_Si": 0.27, "share_of_its_oxygens_on_Hf": 0.45}, "Zr": {"effective_coordination_number": 5.37, "oxygen_bond_angstrom": 2.099, "share_of_its_oxygens_on_Si": 0.27, "share_of_its_oxygens_on_Hf": 0.62}}, "Si_O_Si_bridges": 40, "oxygens_on_one_Si": 15, "O_O_bonds": 0}, "structure_from_the_learned_potentials": {"cell_angstrom": [10.5, 10.5, 30.0], "elements": "O O Si O Si O O O O O Si Si O O O O O O O Si O O Si O O O O O Si O O O O Si O Si O Si O O Si O O O Si O O O Si O Si Si Si Si Si O O O O O O O O O Si Si Si Si O Si O Si Hf O O O Hf Hf O O O O O O Hf Hf O O O O O O O O O O O O O O O Hf Hf O O Hf Hf O O Hf Hf O O O Hf O O Hf Hf Hf O Hf O O O O O Hf O O Hf Hf O Hf O O O O Hf Hf O O Hf Hf Zr O O O Zr Zr Ta Zr O O O Zr O O O O O O O O O Zr O Ta O", "tags": "0001001101111000001110110011010100000101011001001011111111001111100000001122122121212221211112212222221121111222212211221121211222112111121211121111111111111111111111111", "positions_angstrom": [[3.497, 2.172, 6.564], [4.709, 10.22, 8.891], [0.591, 2.062, 8.926], [7.363, 2.55, 9.598], [2.102, 1.363, 6.574], [1.678, 7.81, 5.466], [0.724, 1.779, 10.529], [3.967, 2.17, 12.821], [9.574, 1.588, 8.582], [8.89, 0.526, 10.764], [5.933, 3.424, 9.468], [10.379, 5.385, 12.089], [6.522, 6.924, 12.324], [1.025, 2.388, 5.909], [9.637, 4.157, 6.657], [4.038, 8.484, 6.118], [7.383, 0.137, 8.533], [5.687, 0.768, 6.724], [3.769, 6.271, 11.016], [5.368, 2.325, 12.021], [9.45, 6.043, 13.252], [10.448, 8.305, 9.199], [4.904, 10.181, 10.525], [5.057, 6.394, 16.221], [1.365, 6.654, 7.847], [8.922, 6.267, 8.278], [8.175, 7.846, 10.431], [2.236, 8.018, 10.162], [2.509, 8.99, 6.224], [5.904, 8.976, 10.907], [2.26, 10.498, 5.699], [3.437, 10.074, 11.208], [4.19, 7.248, 8.495], [8.236, 1.189, 9.401], [9.948, 6.637, 5.931], [6.011, 10.142, 7.865], [7.526, 5.428, 6.237], [4.002, 5.991, 9.483], [5.747, 3.474, 6.639], [1.45, 5.728, 12.252], [4.978, 2.168, 7.179], [1.483, 9.436, 16.465], [10.307, 7.222, 18.321], [4.911, 2.234, 8.822], [9.001, 5.64, 6.786], [7.849, 9.134, 12.867], [5.216, 6.1, 6.599], [1.629, 1.094, 8.123], [4.676, 4.3, 19.857], [0.963, 3.523, 8.286], [2.852, 6.449, 12.381], [9.355, 7.101, 9.618], [3.509, 2.082, 14.389], [2.212, 9.064, 11.415], [7.166, 8.254, 11.653], [4.07, 4.569, 8.927], [5.46, 3.61, 11.023], [10.338, 3.802, 12.4], [6.573, 4.87, 8.692], [2.074, 9.091, 7.777], [10.193, 1.078, 12.997], [5.596, 0.988, 11.155], [2.559, 7.148, 16.052], [7.467, 9.373, 16.719], [10.38, 0.684, 11.429], [6.244, 4.941, 7.085], [4.938, 7.596, 7.127], [1.471, 7.997, 8.772], [6.199, 8.6, 7.399], [1.042, 6.544, 6.248], [1.518, 5.007, 5.964], [0.704, 3.779, 6.684], [9.902, 9.757, 20.356], [2.955, 10.485, 18.76], [6.342, 6.52, 22.718], [9.842, 3.997, 22.529], [6.642, 1.489, 20.291], [8.091, 5.404, 23.011], [8.087, 9.284, 24.464], [8.603, 8.13, 20.463], [6.341, 3.995, 22.527], [8.103, 0.251, 20.913], [2.841, 6.519, 22.72], [7.853, 5.77, 20.621], [4.59, 5.405, 23.01], [1.09, 0.157, 22.996], [8.094, 6.845, 24.531], [6.307, 8.01, 18.944], [9.84, 1.276, 22.71], [4.508, 8.277, 20.646], [1.015, 0.444, 20.889], [8.746, 3.574, 14.726], [1.291, 2.124, 18.56], [4.588, 9.285, 24.468], [4.591, 6.844, 24.534], [0.088, 2.454, 16.336], [6.338, 9.248, 22.515], [4.589, 4.031, 24.48], [9.841, 6.522, 22.709], [4.589, 1.589, 24.525], [9.841, 9.251, 22.513], [6.342, 7.994, 24.101], [2.578, 1.435, 20.033], [9.632, 4.586, 18.903], [2.841, 9.245, 22.514], [0.542, 3.89, 17.585], [0.604, 0.597, 17.163], [3.759, 5.831, 13.532], [2.965, 7.051, 18.772], [1.09, 5.405, 23.009], [9.841, 7.992, 24.096], [1.092, 4.031, 24.481], [1.09, 1.588, 24.527], [2.366, 4.603, 17.288], [2.841, 7.994, 24.102], [2.84, 1.272, 22.709], [3.422, 0.557, 15.011], [3.483, 9.158, 15.589], [9.841, 2.738, 24.109], [6.34, 2.738, 24.107], [9.747, 10.493, 18.483], [9.9, 6.449, 20.075], [8.089, 4.031, 24.483], [4.683, 0.631, 20.704], [2.839, 3.995, 22.526], [4.55, 5.552, 20.892], [8.095, 2.2, 19.015], [4.589, 0.156, 22.995], [1.086, 6.844, 24.531], [6.34, 1.272, 22.713], [6.551, 7.566, 16.981], [2.596, 7.376, 20.722], [8.09, 1.589, 24.529], [4.716, 9.588, 19.091], [0.84, 8.272, 20.456], [6.129, 3.493, 19.929], [1.184, 5.788, 20.849], [1.089, 9.284, 24.467], [7.596, 4.213, 18.554], [8.09, 0.158, 22.996], [6.253, 0.411, 18.634], [3.529, 3.193, 19.883], [6.7, 7.507, 20.774], [2.84, 2.738, 24.105], [8.339, 9.347, 14.812], [7.163, 3.083, 16.932], [0.796, 9.822, 11.509], [4.782, 8.419, 14.375], [0.583, 7.458, 16.555], [0.014, 2.711, 14.037], [3.561, 6.007, 17.337], [5.543, 6.585, 13.991], [7.321, 7.415, 15.053], [2.013, 2.705, 14.466], [7.648, 5.904, 17.37], [8.673, 5.697, 15.014], [9.747, 7.935, 15.221], [6.559, 2.491, 13.107], [9.528, 0.226, 15.926], [10.424, 5.398, 16.19], [4.919, 5.026, 18.409], [4.669, 8.925, 17.157], [7.187, 1.083, 15.34], [4.778, 2.832, 15.169], [6.688, 4.928, 14.656], [7.854, 0.903, 17.253], [2.514, 8.052, 12.66], [6.705, 2.968, 14.933], [9.978, 5.968, 10.626]]}, "structure_after_r2SCAN": {"cell_angstrom": [10.5, 10.5, 30.0], "elements": "O O Si O Si O O O O O Si Si O O O O O O O Si O O Si O O O O O Si O O O O Si O Si O Si O O Si O O O Si O O O Si O Si Si Si Si Si O O O O O O O O O Si Si Si Si O Si O Si Hf O O O Hf Hf O O O O O O Hf Hf O O O O O O O O O O O O O O O Hf Hf O O Hf Hf O O Hf Hf O O O Hf O O Hf Hf Hf O Hf O O O O O Hf O O Hf Hf O Hf O O O O Hf Hf O O Hf Hf Zr O O O Zr Zr Ta Zr O O O Zr O O O O O O O O O Zr O Ta O", "tags": "0001001101111000001110110011010100000101011001001011111111001111100000001122122121212221211112212222221121111222212211221121211222112111121211121111111111111111111111111", "positions_angstrom": [[3.497, 2.172, 6.564], [4.709, 10.22, 8.891], [0.591, 2.062, 8.926], [7.359, 2.535, 9.659], [2.102, 1.363, 6.574], [1.678, 7.81, 5.466], [0.718, 1.769, 10.534], [3.88, 2.522, 12.972], [9.574, 1.588, 8.582], [8.89, 0.484, 10.716], [5.952, 3.411, 9.474], [10.673, 5.367, 12.012], [6.75, 7.082, 12.218], [1.025, 2.388, 5.909], [9.637, 4.157, 6.657], [4.038, 8.484, 6.118], [7.383, 0.137, 8.533], [5.687, 0.768, 6.724], [4.069, 6.451, 11.043], [5.261, 2.511, 12.08], [9.861, 6.218, 13.134], [10.448, 8.305, 9.199], [4.903, 10.267, 10.535], [5.548, 6.956, 16.06], [1.365, 6.654, 7.847], [8.922, 6.267, 8.278], [8.24, 7.869, 10.316], [2.224, 7.963, 10.17], [2.509, 8.99, 6.224], [6.056, 9.192, 10.891], [2.26, 10.498, 5.699], [3.445, 10.018, 11.2], [4.19, 7.248, 8.495], [8.236, 1.189, 9.401], [9.948, 6.637, 5.931], [6.011, 10.142, 7.865], [7.526, 5.428, 6.237], [4.008, 6.02, 9.505], [5.747, 3.474, 6.639], [1.784, 5.577, 12.062], [4.978, 2.168, 7.179], [1.945, 9.702, 16.317], [10.758, 7.748, 18.049], [4.911, 2.234, 8.822], [9.001, 5.64, 6.786], [8.14, 9.318, 12.646], [5.216, 6.1, 6.599], [1.629, 1.094, 8.123], [5.228, 4.751, 19.586], [0.963, 3.523, 8.286], [3.063, 6.486, 12.357], [9.424, 7.063, 9.6], [3.621, 2.366, 14.579], [2.214, 9.024, 11.408], [7.339, 8.425, 11.535], [3.909, 4.603, 8.971], [5.418, 3.703, 10.991], [10.576, 3.796, 12.479], [6.573, 4.87, 8.692], [2.074, 9.091, 7.777], [10.036, 1.044, 12.943], [5.394, 1.124, 11.277], [3.022, 7.482, 15.828], [8.186, 9.891, 16.323], [10.364, 0.656, 11.386], [6.244, 4.941, 7.085], [4.938, 7.596, 7.127], [1.471, 7.997, 8.772], [6.199, 8.6, 7.399], [1.042, 6.544, 6.248], [1.518, 5.007, 5.964], [0.704, 3.779, 6.684], [10.536, 10.234, 19.972], [3.646, 10.912, 18.421], [6.995, 7.028, 22.399], [10.495, 4.505, 22.209], [7.32, 2.008, 20.002], [8.745, 5.913, 22.691], [8.741, 9.792, 24.144], [9.24, 8.6, 20.27], [6.995, 4.504, 22.207], [8.785, 0.746, 20.596], [3.495, 7.028, 22.4], [8.417, 6.238, 20.242], [5.244, 5.914, 22.691], [1.743, 0.665, 22.676], [8.748, 7.353, 24.211], [7.07, 8.639, 18.647], [10.494, 1.785, 22.391], [5.166, 8.75, 20.28], [1.635, 0.936, 20.541], [8.932, 3.926, 14.547], [1.971, 2.532, 18.086], [5.242, 9.793, 24.148], [5.245, 7.352, 24.214], [-0.147, 2.839, 16.5], [6.992, 9.756, 22.195], [5.243, 4.539, 24.16], [10.495, 7.03, 22.389], [5.242, 2.097, 24.205], [10.495, 9.759, 22.193], [6.995, 8.503, 23.781], [3.175, 1.885, 19.618], [10.257, 5.118, 18.698], [3.495, 9.754, 22.194], [0.93, 4.292, 17.306], [1.31, 1.059, 16.711], [4.021, 6.025, 13.56], [3.508, 7.427, 18.493], [1.744, 5.913, 22.69], [10.495, 8.501, 23.776], [1.745, 4.539, 24.162], [1.744, 2.097, 24.207], [2.793, 5.0, 17.024], [3.495, 8.502, 23.782], [3.494, 1.78, 22.389], [3.706, 0.843, 15.118], [3.941, 9.412, 15.489], [10.495, 3.246, 23.789], [6.994, 3.246, 23.787], [10.43, 10.987, 18.093], [10.522, 6.947, 19.804], [8.743, 4.539, 24.163], [5.351, 1.119, 20.389], [3.493, 4.504, 22.206], [5.153, 6.038, 20.583], [8.761, 2.827, 18.837], [5.243, 0.664, 22.675], [1.74, 7.352, 24.211], [6.994, 1.78, 22.393], [7.157, 8.135, 16.68], [3.235, 7.878, 20.413], [8.744, 2.097, 24.209], [5.456, 10.145, 18.794], [1.476, 8.76, 20.124], [6.676, 3.966, 19.701], [1.826, 6.296, 20.562], [1.743, 9.792, 24.147], [8.139, 4.752, 18.378], [8.744, 0.667, 22.676], [6.997, 0.955, 18.335], [4.064, 3.668, 19.624], [7.331, 8.007, 20.447], [3.494, 3.246, 23.785], [8.958, 9.814, 14.407], [7.449, 3.529, 16.822], [0.812, 9.819, 11.535], [5.053, 8.811, 14.04], [1.022, 7.81, 16.248], [-0.064, 2.677, 14.114], [4.05, 6.347, 17.095], [5.791, 6.935, 13.887], [7.77, 7.78, 14.779], [2.015, 2.682, 14.972], [8.178, 6.358, 17.072], [8.975, 6.009, 14.852], [10.265, 8.372, 14.882], [6.478, 2.74, 13.13], [10.295, 0.768, 15.402], [10.822, 5.745, 15.952], [5.463, 5.418, 18.115], [5.365, 9.421, 16.881], [7.826, 1.633, 15.122], [4.906, 3.152, 15.285], [6.917, 5.249, 14.546], [8.626, 1.53, 16.976], [2.512, 8.026, 12.66], [6.842, 3.354, 14.897], [10.14, 5.935, 10.576]]}, "run_times": ["melt and quench of 2 cells with the learned potential PET-MAD, 64 runs (169 atoms): 3,575 to 5,745 s each on 4 vCPUs (AMD EPYC).", "r²SCAN relaxation, 128 runs (169 atoms): 101 to 1,097 s each on 16 vCPUs (AMD EPYC, Intel Xeon).", "HSE06 single point, 4 runs (169 atoms): 649 to 826 s each on 16 vCPUs (AMD EPYC, Intel Xeon)."]}